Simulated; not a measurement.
{"formula": "ZrO2", "space_group": "P4_2/nmc", "property": "a dopant's or impurity's charge states, levels and formation energy", "of": {"defect": "interstitial Mg"}, "series": ["Guests between the atoms in ZrO2 (P4_2/nmc)", "Mg between the atoms in different crystals"], "results": {"r²SCAN": {"method": {"name": "r²SCAN supercell at one k-point, searched from several starting structures in PBEsol, with more supplied afterwards, corrected for its size, and set against HSE06's band edges, with the energies of the states that are stable or nearly so from a larger supercell of 144 atoms", "program": "VASP 6.6.1 for the supercells and the alignment of the band edges, and our DFT code for the host's permittivities, gap in HSE06 and competing phases, with our own scripts for the search, the relaxations and the size correction", "known_error": "As it's run here, against 10 measured levels of interstitials (all in Si or Ge), this method was 0.08 eV off on average, or 7% of the gap (18% at worst), where guessing mid-gap is 27% off. Any that it didn't find in the gap (2) count as at its edge. That passed our mark. The tests of the method as it's run here weren't blind: the calculation, and our rules for which values count, were refined after results on those cases had been seen, though nothing was fitted to them. Formation energies were checked only for 8 interstitial 3d metals in Si, and were 0.43 eV (16%) from measured ones on average, and mostly too low.", "formation_energies": "They are VASP's, all shifted by under 0.01 eV, which is our DFT code's difference from it on single points at a charge of +2, each with its own elements. That is because VASP's PAW files here are lighter."}, "values": {"host_band_gap_in_HSE06_eV": 5.71, "stable_charges": [2], "further_charges_may_be_stable": true, "transition_levels": [], "formation_energy_with_fermi_level_at_valence_band_top_eV": {"+2": -5.59}, "formation_energy_with_fermi_level_in_mid_gap_eV": 0.12, "growth_for_these_energies": {"favours_the_defect": "most", "chemical_potentials_from_elements_at_0_K_eV": {"Mg": -0.61}, "in_equilibrium_with": ["solid ZrO (structure by analogy)", "solid MgO from the Materials Project"]}}, "bader_charges": {"method": "Bader's partition of r²SCAN's density in our DFT code, on VASP's structures and spins, in units of e. They are usually much smaller than formal charges.", "by_the_cell's_charge": {"+2": {"guest": 1.72, "nearest_neighbours": [{"element": "O", "count": 6, "mean_charge": -1.4, "in_the_perfect_crystal": -1.35}]}, "−2": {"guest": 1.76, "nearest_neighbours": [{"element": "O", "count": 6, "mean_charge": -1.41, "in_the_perfect_crystal": -1.35}]}}}, "second_code": {"method": "Our DFT code repeated the stable states in r²SCAN as single points on VASP's structures and spins, with its own PAW files and its own energies of the elements. It then searched each for a lower electronic state, with the spin free and the atoms held. The structures, the band edges, any change in a larger supercell and any hydrogen-like estimate are taken from the first calculation, so those aren't checked.", "formation_energy_from_the_elements_in_mid_gap": {"VASP_eV": -0.49, "dft_eV": -0.49, "difference_as_percent": 0.2}, "search_by_charge": {"+2": "It found no state more than 0.05 eV lower.", "−2": "It found no state more than 0.05 eV lower."}}}, "HSE06": {"method": {"name": "HSE06 supercell at one k-point, with the atoms relaxed from where r²SCAN left them after a search in PBEsol, and from the structures that were supplied afterwards, and corrected for its size, with r²SCAN's changes of energy in a larger supercell of 144 atoms", "program": "Our DFT code, after the semilocal runs in VASP 6.6.1, with our own scripts for the search, the relaxations and the size correction", "known_error": "As it's run here, against 9 measured levels of interstitials (all in Si or Ge), this method was 0.13 eV off on average, or 12% of the gap (28% at worst), where guessing mid-gap is 26% off. Any that it didn't find in the gap (2) count as at its edge. That missed our pass mark, since it lacked over a fifth of the levels. It gave no value for 1 more. The tests of the method as it's run here weren't blind: the calculation, and our rules for which values count, were refined after results on those cases had been seen, though nothing was fitted to them."}, "values": {"host_band_gap_eV": 5.71, "stable_charges": [2], "further_charges_may_be_stable": true, "transition_levels": []}}, "DD-RSH-CAM": {"method": {"name": "DD-RSH-CAM supercell at one k-point, with the atoms relaxed from where r²SCAN left them after a search in PBEsol, and from the structures that were supplied afterwards, and corrected for its size, with r²SCAN's changes of energy in a larger supercell of 144 atoms", "program": "Our DFT code, after the semilocal runs in VASP 6.6.1, with our own scripts for the search, the relaxations and the size correction", "known_error": "As it's run here, against 9 measured levels of interstitials (all in Si or Ge), this method was 0.23 eV off on average, or 20% of the gap (54% at worst), and mostly too high, where guessing mid-gap is 26% off. Any that it didn't find in the gap (2) count as at its edge. That missed our pass mark, since it lacked over a fifth of the levels. It gave no value for 1 more. The tests of the method as it's run here weren't blind: the calculation, and our rules for which values count, were refined after results on those cases had been seen, though nothing was fitted to them."}, "values": {"host_band_gap_eV": 6.64, "stable_charges": [2], "further_charges_may_be_stable": true, "transition_levels": []}}}, "agreement": "The functionals r²SCAN, HSE06 and DD-RSH-CAM agree that this defect can turn positive (a donor level), and that it is stable at a charge of +2. A level counts here however deep it is, and needn't dope the crystal. Further charges may be stable in each. These results aren't independent: they share the structures that were supplied, the hybrids otherwise start from r²SCAN's structures and spins, or from each other's, and try no other charge, and r²SCAN takes HSE06's band edges.", "formation_energy_from_the_elements_in_mid_gap": {"about": "The guest comes from its element at 0 K, and any atom that it replaces returns to its own, so no compound limits their chemical potentials. The Fermi level is in the middle of HSE06's gap, and each method has its own lowest charge there. The elements have r²SCAN's structures and magnetic orders in each method, but for weak moments and moves worth under 0.05 eV, and any change that r²SCAN found in a larger supercell is added in each. Unless it's noted otherwise, the r²SCAN and rev-vdW-DF2 values are VASP's, shifted by our DFT code's difference from it on single points in r²SCAN. The HSE06 value comes from the same code and supercells as its levels, with no dispersion forces. The rev-vdW-DF2 value comes from single points in VASP on r²SCAN's structures and spins, at each charge within 0.5 eV of the lowest in r²SCAN. HSE06's and rev-vdW-DF2's formation energies haven't been checked against measurements.", "r²SCAN": {"program": "VASP, shifted towards our DFT code", "charge": 2, "energy_eV": -0.49}, "HSE06": {"program": "our DFT code", "charge": 2, "energy_eV": -0.56, "by_charge_with_fermi_level_at_valence_band_top_eV": {"+2": -6.27}}, "rev-vdW-DF2": {"program": "VASP, shifted towards our DFT code", "charge": 2, "energy_eV": -0.25}, "agreement": {"on_the_sign": "they agree", "spread_eV": 0.31, "spread_as_percent_of_the_mean_size": 72}}, "explaining_quantities": {"about": "These are for the first supercell, and the charges that came out stable, except those whose energy is only an estimate. Each functional relaxes from the last one's structure, and stops once it's predicted to gain under 8 meV more (16 in r²SCAN, after its first step), so distances may be a few hundredths of an Å off its own minimum, or still the last one's. One k-point can split bonds that should be equal, by as much as 6% for a soft centre in a narrow gap, and so a splitting of that size doesn't show a real distortion. A guest's move off its site may be false too. Orbitals are Kohn–Sham ones at the supercell's one k-point, which misses the band edges, and count from that functional's own valence-band top with no correction for the cell's charge, so they aren't transition levels. The nearest atoms needn't all be bonded.", "host_band_edges_on_r²SCAN's_structure_with_the_mean_potentials_aligned": {"r²SCAN": {"valence_band_top_eV": 0.0, "conduction_band_bottom_eV": 4.59}, "HSE06": {"valence_band_top_eV": -0.72, "conduction_band_bottom_eV": 4.99}}, "host_static_permittivity_in_r²SCAN_principal_values": [18.0, 76.2, 76.2], "r²SCAN": {"moments_and_shares": "within VASP's atomic spheres", "by_charge": {"+2": {"nearest_atoms_Å": {"O": [1.99, 1.99, 2.0, 2.0, 2.11, 2.13]}, "largest_move_of_a_host_atom_Å": 0.41, "the_cell's_moment_μB": 0, "highest_filled_orbital": {"eV": -0.05, "percent_on_the_guest": 0}, "lowest_empty_orbital": {"eV": 4.64, "percent_on_the_guest": 0}}, "-2": {"is_settled": false, "nearest_atoms_Å": {"O": [1.99, 1.99, 2.18, 2.18, 2.2, 2.21]}, "largest_move_of_a_host_atom_Å": 2.6, "the_cell's_moment_μB": 0, "highest_filled_orbital": {"eV": 3.69, "percent_on_the_guest": 0}, "lowest_empty_orbital": {"eV": 4.95, "percent_on_the_guest": 0}}}}, "HSE06": {"moments_and_shares": "Hirshfeld's and Voronoi's, in our DFT code", "by_charge": {"+2": {"nearest_atoms_Å": {"O": [1.98, 1.99, 1.99, 1.99, 2.13, 2.14]}, "largest_move_of_a_host_atom_Å": 0.43, "the_cell's_moment_μB": 0, "highest_filled_orbital": {"eV": -0.01, "percent_on_the_guest": 0}, "lowest_empty_orbital": {"eV": 5.8, "percent_on_the_guest": 1}}, "-2": {"is_settled": false, "nearest_atoms_Å": {"O": [2.0, 2.0, 2.2, 2.2, 2.21, 2.22]}, "largest_move_of_a_host_atom_Å": 2.6, "the_cell's_moment_μB": 0, "highest_filled_orbital": {"eV": 4.24, "percent_on_the_guest": 1}, "lowest_empty_orbital": {"eV": 6.11, "percent_on_the_guest": 0}}}}, "DD-RSH-CAM": {"moments_and_shares": "Hirshfeld's and Voronoi's, in our DFT code", "by_charge": {"+2": {"nearest_atoms_Å": {"O": [1.97, 1.97, 1.98, 1.98, 2.12, 2.14]}, "largest_move_of_a_host_atom_Å": 0.43, "the_cell's_moment_μB": 0, "highest_filled_orbital": {"eV": -0.04, "percent_on_the_guest": 0}, "lowest_empty_orbital": {"eV": 6.73, "percent_on_the_guest": 1}}, "-2": {"is_settled": false, "nearest_atoms_Å": {"O": [2.0, 2.0, 2.21, 2.21, 2.21, 2.22]}, "largest_move_of_a_host_atom_Å": 2.6, "the_cell's_moment_μB": 0, "highest_filled_orbital": {"eV": 4.59, "percent_on_the_guest": 1}, "lowest_empty_orbital": {"eV": 7.03, "percent_on_the_guest": 0}}}}}, "structure": {"host": {"relaxed_in": "r²SCAN", "relaxed_by": "our DFT code", "origin_choice": 2, "cell": {"a": 3.601, "c": 5.227}, "sites": [["Zr", "2a", 0.75, 0.25, 0.75], ["O", "4d", 0.25, 0.25, 0.0532]], "starting_structure": "a calculated one from the Materials Project"}, "defect_in_r²SCAN": {"supercell_vectors_Å": [[3.601, 7.202, -5.227], [3.601, 7.202, 5.227], [7.202, -3.601, -5.227]], "the_16_nearest_atoms_from_the_guest_by_charge_Å": {"+2": [["O", 0.02, 1.59, 1.2], ["O", 0.01, -1.59, 1.2], ["O", -1.92, 0.01, -0.55], ["O", 1.91, 0.01, -0.59], ["O", -0.01, -1.62, -1.36], ["O", 0.0, 1.64, -1.35], ["Zr", 0.03, 0.01, -2.67], ["O", -1.84, 0.02, 1.99], ["O", 1.87, -0.03, 1.97], ["Zr", -1.95, -1.9, 0.4], ["Zr", -1.97, 1.9, 0.43], ["Zr", 1.97, 1.91, 0.39], ["Zr", 2.01, -1.87, 0.44], ["Zr", 0.01, 0.01, 3.0], ["O", -1.84, -0.05, -3.36], ["O", 1.89, 0.06, -3.39]], "-2, not settled": [["O", -0.04, 1.85, 0.75], ["O", 0.04, -1.85, 0.75], ["O", -1.81, 0.0, 1.22], ["O", 1.81, 0.0, 1.22], ["O", 1.67, 0.0, -1.43], ["O", -1.68, 0.0, -1.43], ["O", 0.0, 2.05, -1.98], ["O", -0.01, -2.05, -1.98], ["Zr", 0.0, 0.0, -2.95], ["Zr", 1.8, 1.78, 2.24], ["Zr", -1.81, -1.78, 2.24], ["Zr", -1.78, 1.81, 2.25], ["Zr", 1.78, -1.81, 2.25], ["Zr", 3.46, 0.01, -0.42], ["Zr", -3.46, -0.02, -0.43], ["Zr", 0.03, 3.51, -0.41]]}}}, "notes": {"on all the methods": ["Charges from +2 to −2 were calculated, in a supercell of 60 atoms whose images lie 9.6 Å apart. There, at one mean-value k-point, away from Γ, VASP relaxed 18 defect structures with PBEsol, and then, with r²SCAN, the best at each charge that the defect held. A relaxation stops, often at its first step in the second functional, once it is predicted to gain under 4 meV more in the first or 8 meV in the second (16 after its first step), and that gain is counted. One that runs out of steps may have up to 50 meV left. The size correction (after Kumagai and Oba) uses a static permittivity of 18 to 76 by axis. Of the structures in PBEsol, 12 began from random places, at a charge of +2. Where PBEsol left other forms near the best there, the lowest few were relaxed in r²SCAN too. That stage found no clearly lower state that is counted. After all that, three more structures were supplied, since other runs of ours suggested a lower state or a further stable charge. At 0, −1 and −2 there were three that we had reached by relaxations, at this charge or others, from a structure that our searches by DFT had found for another guest in this crystal. Each was relaxed in r²SCAN in the first supercell and, if it was sound there, in the larger one, which decides. At 0, −1 and −2 it gave the only state that the defect holds by itself in r²SCAN. This study's search in PBEsol hadn't reached −1 and −2. Each form that we had reached so was also tried in PBEsol at any nearby charge where it seemed promising, and only the best were supplied.", "But for what was supplied, only its likeliest places and some random ones were calculated, so a lower one may have been missed.", "A guest that takes a host atom's site, and leaves that atom between the others, can count as this defect too, but the search often misses such forms. The values aren't compared with those of the two as separate defects, which may cost less.", "At a charge of −2 it has in effect taken one Zr's site in the first supercell, so the atom without a site is the host's.", "Only the nearest neighbours are listed, so longer bonds may be left out.", "Every value leaves out spin–orbit coupling, which in r²SCAN hardly changes the host's gap.", "The host was relaxed with its symmetry kept. On a coarser k-mesh that both codes took, VASP's gap with the supercell's PAW files differs from our DFT code's in HSE06 by +0.002 eV (+0.0%), and in DD-RSH-CAM by +0.007 eV (+0.1%).", "DD-RSH-CAM's share of exact exchange comes from the electronic permittivity in r²SCAN, and wasn't made self-consistent. Fitted to the screening in the random-phase approximation on r²SCAN's bands, its inverse range is 1.49 Å⁻¹.", "The search can still miss a lower structure. In 91 settled defects of a random sample, twelve further random starting structures at each charge that they held lowered the least energy at some Fermi level by over 0.1 eV in 11, in r²SCAN's first supercell. The median of those falls was 0.4 eV (17% of the gap), and the largest 1.9 eV. Counting unstable charges too, 27 of 424 states fell by over 0.1 eV. This record's values include no such further random structures.", "To scale any error here, 0.1 eV is 1.8% of this crystal's gap in HSE06. The tests and other runs of ours that the methods' notes cite mostly used earlier builds of the programs."], "on r²SCAN": ["Aligned by the mean electrostatic potential, HSE06's valence-band top lies 0.72 eV below r²SCAN's, and its conduction-band bottom 0.40 eV above r²SCAN's, whose gap is 4.59 eV with the supercell's settings. Unless it is said below, a deep level stays put while those edges move, so its depth changes by that edge's shift.", "With r²SCAN, VASP also relaxed the states that are stable or nearly so in a larger supercell, of 144 atoms whose images lie 12.7 Å apart, and corrected them likewise. That changed their energies by −0.13 eV at +2, −0.11 eV at +1 with the electron trapped, +0.24 eV at 0, +0.21 eV at −1 and +0.16 eV at −2. The results include those changes, while the structures and the relaxation that follows a capture are the first cell's. Any other charge takes the change of the nearest one that was repeated without a trapped carrier. Counting from the valence-band top, the first cell alone gave (+2/−1) at 4.73 eV; (−1/−2) at 4.81 eV. Not all of that is settled. A still larger cell might move the formation energy by up to as much again, either way.", "At a charge of +2, it has 6 O at 1.99 to 2.13 Å. At a charge of −2, it has 6 O at 1.99 to 2.21 Å, and one Zr atom has moved 2.6 Å away from it.", "From its element at 0 K, whatever else that would form, it costs 0.61 eV less.", "The following capture's numbers are only for information, and aren't settled, since the energy of one of its two charges isn't. At a charge of −2 the defect can capture a hole from the valence-band top, which frees 4.77 eV. The atoms then move, by 1.5 amu^½ Å in mass-weighted distance, and give 0.55 eV to phonons, so the emission peaks at 4.22 eV. Of that relaxation, 0.28 eV is the correction for the cell's size, mostly for the ions' polarisation beyond it. The motion and its forces are only those within the cell. By the forces that set off that motion, the phonons' mean energy is 62 meV, and so the Huang–Rhys factor is 8.8. That makes the band 0.43 eV wide at half its height in the cold, and 0.47 eV at 300 K. The two states' parabolas cross 8.2 eV up, which is the classical barrier to capture without light. Any error in HSE06's gap passes into these energies. This capture is at the level (−1/−2), 4.77 eV above the valence-band top and 0.94 eV below the conduction-band bottom. That isn't among the levels above, since the state at a charge of −1 misses being stable by 0.06 eV where it comes nearest. In that state, with one unpaired electron and 72% of the atoms' spin on two Zr, it has 6 O at 1.98 to 2.18 Å, and one Zr atom has moved 2.6 Å away from it.", "At a charge of −2 the defect has more electrons than its kind usually holds. The extra electrons may be trapped on the host's atoms beside it, and no run shows whether they would be lower if trapped far away. The study stops at a charge of −2, though the defect may have room for more electrons. So a level may be missing, and the formation energy too high where the Fermi level is high.", "A charge more negative than 0 would be unusual for this defect, and isn't counted. Whether a charge more negative than +2 is stable isn't known, since that turns on an energy that this method can't give.", "These numbers aren't settled, and are only for information. With the Fermi level at the valence-band top, the formation energy came out at −0.57 eV at a charge of +1, 4.43 eV at 0, 8.95 eV at −1 and 13.71 eV at −2. Counted from the valence-band top, the runs put the level (+2/−2) at 4.83 eV.", "O₂ is taken as no richer than at 1000 K and 1 bar, and all else is at 0 K. With the Fermi level less than 2.79 eV above the valence-band top its energy is below zero, so it would form until it had pushed the Fermi level back.", "HSE06 often makes so wide a gap too narrow, by a few tenths of an eV or, in the widest, by over 2 eV, so levels may lie further from one edge or both than is given, and one just inside the true gap may be missed. The edges' error also passes into the formation energies of charged states, and of those with a shallow or localised carrier.", "The chemical potentials rest on energies at 0 K in r²SCAN, by our DFT code, of the elements, the host and any competing phases, each relaxed within its symmetry and searched for lower magnetic states in small cells. Those phases were picked from lists of known and predicted crystals by earlier calculations and learned potentials' estimates, so one may have been missed. Unmeasured cells that seem to be only the host with a little of the guest weren't counted.", "Between the charges +2 and −2 this Mg's Bader charge changes by only 0.04 e, so the carriers that make that difference probably lie mostly on the host's atoms."], "on HSE06": ["Our DFT code then relaxed the perfect cell and six of the defect's structures in HSE06, on the same lattice. The perfect cell's atoms moved by up to 0.02 Å, which gained 0.02 eV, and the defect's structures were given the same moves beforehand. The valence-band top and the gap of 5.71 eV are HSE06's by our DFT code for the crystal's own cell, whose atoms were relaxed likewise, but on a k-mesh and with its symmetry kept. That hardly changed the gap.", "The study in r²SCAN has these doubts. A charge more negative than 0 would be unusual for this defect, and isn't counted. Whether a charge more negative than +2 is stable isn't known, since that turns on an energy that this method can't give. The hybrid started only from what was supplied, and from that study's structures, so a level beside a charge of −2 isn't settled here either.", "At each structure's end our DFT code searched for a lower electronic state, with the net spin free. The atoms were held in that search, so it can miss a state that is lower only once they have moved. For the states that count it found none more than 0.03 eV lower.", "Last, this hybrid relaxed the defect straight from each supplied structure. At 0, −1 and −2 that gave the state that counts, whose gain on relaxing is from there.", "With r²SCAN, VASP also relaxed the states that are stable or nearly so in a larger supercell, of 144 atoms whose images lie 12.7 Å apart, and corrected them likewise. That changed their energies by −0.13 eV at +2, −0.11 eV at +1, +0.24 eV at 0, +0.21 eV at −1 and +0.16 eV at −2. HSE06 wasn't run in that cell, and its energies at those charges are given the same changes. Any other charge takes the change of the nearest one that was repeated without a trapped carrier. Where its own electron is spread and not trapped, that state takes the change of the one without it.", "As the Fermi level rises through the gap, the defect's charge seems to go from +2 to −2. (+2/−2) isn't settled, and came out 4.92 eV above the valence-band top and 0.79 eV below the conduction-band bottom. It takes more than one electron at once (negative U), and there the charge +1 lies 0.32 eV higher, 0 lies 0.30 eV higher and −1 lies 0.05 eV higher.", "Counting from the valence-band top, the study from r²SCAN's energies, in the same gap, has (+2/−2) at 4.83 eV. Not all of that study's levels are settled.", "At a charge of +2, it has 6 O at 1.98 to 2.14 Å. At a charge of −2, it has 6 O at 2.00 to 2.22 Å, and one Zr atom has moved 2.6 Å away from it.", "The defect's own relaxation in HSE06 gained 0.01 eV at +2, 0.02 eV at +1, 0.02 eV at 0, 0.02 eV at −1 and 0.02 eV at −2.", "The following capture's numbers are only for information, and aren't settled, since one of its two states isn't counted as stable. At a charge of −2 the defect can capture a hole from the valence-band top, which frees 4.87 eV. The atoms then move, by 1.5 amu^½ Å in mass-weighted distance, and give 0.55 eV to phonons, so the emission peaks at 4.32 eV. Of that relaxation, 0.28 eV is the correction for the cell's size, mostly for the ions' polarisation beyond it. The motion and its forces are only those within the cell. By the forces that set off that motion, the phonons' mean energy is 64 meV, and so the Huang–Rhys factor is 8.6. That makes the band 0.44 eV wide at half its height in the cold, and 0.48 eV at 300 K. The two states' parabolas cross 8.5 eV up, which is the classical barrier to capture without light. Any error in HSE06's gap passes into these energies. This capture is at the level (−1/−2), 4.87 eV above the valence-band top and 0.84 eV below the conduction-band bottom. That isn't among the levels above, since the state at a charge of −1 misses being stable by 0.05 eV where it comes nearest. In that state, with one unpaired electron and 62% of the atoms' spin on two Zr, it has 6 O at 1.99 to 2.19 Å, and one Zr atom has moved 2.6 Å away from it.", "At a charge of −2 the defect has more electrons than its kind usually holds. The extra electrons may be trapped on the host's atoms beside it, and no run shows whether they would be lower if trapped far away. The study stops at a charge of −2, though the defect may have room for more electrons. So a level may be missing where the Fermi level is high.", "HSE06 often makes so wide a gap too narrow, by a few tenths of an eV or, in the widest, by over 2 eV, so levels may lie further from one edge or both than is given, and one just inside the true gap may be missed."], "on DD-RSH-CAM": ["Our DFT code then relaxed the perfect cell and six of the defect's structures in DD-RSH-CAM, on the same lattice. The perfect cell's atoms moved by up to 0.03 Å, which gained 0.08 eV, and the defect's structures were given the same moves beforehand. The valence-band top and the gap of 6.64 eV are DD-RSH-CAM's by our DFT code for the crystal's own cell, whose atoms were relaxed likewise, but on a k-mesh and with its symmetry kept. That widened the gap by 0.03 eV. DD-RSH-CAM's share of exact exchange falls from 100% at short range to 20% at long range, which is the inverse of the crystal's electronic permittivity, and is half way between at 0.3 Å. Where a band edge is made of d levels whose shell isn't full, DD-RSH-CAM's gap can be far too wide: by 1 to 3 eV in the monoxides from MnO to NiO (Liu et al., 2020, J. Phys.: Condens. Matter 32, 015502). In our tests it is 0.7 eV too wide in TiO₂, whose shell is empty, and in LiCoO₂, whose cobalt has no moment, it is 6.5 eV where HSE06 gives 4.2.", "The study in r²SCAN has these doubts. A charge more negative than 0 would be unusual for this defect, and isn't counted. Whether a charge more negative than +2 is stable isn't known, since that turns on an energy that this method can't give. The hybrid started only from what was supplied, and from that study's structures, so a level beside a charge of −2 isn't settled here either.", "At each structure's end our DFT code searched for a lower electronic state, with the net spin free. The atoms were held in that search, so it can miss a state that is lower only once they have moved. For the states that count it found none more than 0.03 eV lower.", "Last, this hybrid relaxed the defect straight from each supplied structure. At 0, −1 and −2 that gave the state that counts, whose gain on relaxing is from there.", "With r²SCAN, VASP also relaxed the states that are stable or nearly so in a larger supercell, of 144 atoms whose images lie 12.7 Å apart, and corrected them likewise. That changed their energies by −0.13 eV at +2, −0.11 eV at +1, +0.24 eV at 0, +0.21 eV at −1 and +0.16 eV at −2. DD-RSH-CAM wasn't run in that cell, and its energies at those charges are given the same changes. Any other charge takes the change of the nearest one that was repeated without a trapped carrier. Where its own electron is spread and not trapped, that state takes the change of the one without it.", "As the Fermi level rises through the gap, the defect's charge seems to go from +2 to −2. (+2/−2) isn't settled, and came out 5.58 eV above the valence-band top and 1.06 eV below the conduction-band bottom. It takes more than one electron at once (negative U), and there the charge +1 lies 0.22 eV higher, 0 lies 0.34 eV higher and −1 lies 0.07 eV higher.", "Counting from the valence-band top, the study from r²SCAN's energies, in HSE06's gap of 5.7 eV, has (+2/−2) at 4.83 eV. That puts (+2/−2) 0.88 eV below HSE06's conduction-band bottom. Not all of that study's levels are settled.", "At a charge of +2, it has 6 O at 1.97 to 2.14 Å. At a charge of −2, it has 6 O at 2.00 to 2.22 Å, and one Zr atom has moved 2.6 Å away from it.", "The defect's own relaxation in DD-RSH-CAM gained 0.03 eV at +2, 0.06 eV at +1, 0.05 eV at 0, 0.04 eV at −1 and 0.04 eV at −2.", "The following capture's numbers are only for information, and aren't settled, since one of its two states isn't counted as stable. At a charge of −2 the defect can capture a hole from the valence-band top, which frees 5.51 eV. The atoms then move, by 1.6 amu^½ Å in mass-weighted distance, and give 0.58 eV to phonons, so the emission peaks at 4.93 eV. Of that relaxation, 0.28 eV is the correction for the cell's size, mostly for the ions' polarisation beyond it. The motion and its forces are only those within the cell. By the forces that set off that motion, the phonons' mean energy is 64 meV, and so the Huang–Rhys factor is 9.0. That makes the band 0.45 eV wide at half its height in the cold, and 0.49 eV at 300 K. The two states' parabolas cross 10.5 eV up, which is the classical barrier to capture without light. Any error in DD-RSH-CAM's gap passes into these energies. This capture is at the level (−1/−2), 5.51 eV above the valence-band top and 1.13 eV below the conduction-band bottom. That isn't among the levels above, since the state at a charge of −1 misses being stable by 0.07 eV where it comes nearest. In that state, with one unpaired electron and 63% of the atoms' spin on two Zr, it has 6 O at 1.99 to 2.19 Å, and one Zr atom has moved 2.6 Å away from it.", "At a charge of −2 the defect has more electrons than its kind usually holds. The extra electrons may be trapped on the host's atoms beside it, and no run shows whether they would be lower if trapped far away. The study stops at a charge of −2, though the defect may have room for more electrons. So a level may be missing where the Fermi level is high."]}, "run_times": ["HSE06 single point, with a search for lower states, in our DFT code (60 atoms): 11 s on one H200.", "HSE06 relaxation, with a search for lower states, in our DFT code (60 atoms): 10 s on one H200.", "HSE06 band edges of the host in our DFT code (6 atoms): 7 s on 16 vCPUs (AMD EPYC).", "HSE06 relaxation of the host's own cell in our DFT code (6 atoms): 18 s on 8 vCPUs (AMD EPYC).", "HSE06 band edges of the host in our DFT code (6 atoms): 16 s on 8 vCPUs (AMD EPYC).", "HSE06 relaxation, with a search for lower states, in our DFT code, 3 runs (61 atoms): 229 to 1,004 s each on 8 vCPUs (AMD EPYC, Intel Xeon).", "DD-RSH-CAM single point, with a search for lower states, in our DFT code (60 atoms): 29 s on one H200.", "DD-RSH-CAM relaxation, with a search for lower states, in our DFT code (60 atoms): 12 s on one H200.", "DD-RSH-CAM band edges of the host in our DFT code (6 atoms): 8 s on 16 vCPUs (AMD EPYC).", "DD-RSH-CAM relaxation of the host's own cell in our DFT code (6 atoms): 31 s on 8 vCPUs (Intel Xeon).", "DD-RSH-CAM band edges of the host in our DFT code (6 atoms): 13 s on 8 vCPUs (AMD EPYC).", "DD-RSH-CAM relaxation, with a search for lower states, in our DFT code, 3 runs (61 atoms): 369 to 2,347 s each on 8 vCPUs (AMD EPYC, Intel Xeon).", "HSE06 relaxation, with a search for lower states, in our DFT code, 3 runs (61 atoms): 16 to 21 s each on one H100.", "HSE06 single point, with a search for lower states, in our DFT code (61 atoms): 14 s on one H100.", "DD-RSH-CAM relaxation, with a search for lower states, in our DFT code, 3 runs (61 atoms): 25 to 32 s each on one H100.", "DD-RSH-CAM single point, with a search for lower states, in our DFT code (61 atoms): 21 s on one H100.", "HSE06 single point of a reference in our DFT code (2 atoms): 24 s on 8 vCPUs (AMD EPYC).", "r²SCAN single point, with a search for lower states, in our DFT code, 3 runs (60 to 61 atoms): 29 to 88 s each on 8 vCPUs (AMD EPYC, AMD EPYC 9755).", "r²SCAN single point of a reference in our DFT code (2 atoms): 4 s on 8 vCPUs (AMD EPYC)."]}